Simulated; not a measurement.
{"formula": "CaZn(SO4)2", "space_group": "P-3", "property": "Bader charges", "method": {"name": "r²SCAN, with Bader's analysis of the density", "program": "our DFT code", "known_error": "In our tests on over 100 crystals, our DFT code's and VASP's mean charges of an element differed by 0.01 e in the median, and by about 0.3 e at most, in perchlorates, where our DFT code's match a calculation with all the electrons."}, "notes": ["A Bader charge is not an oxidation state: in a salt it's usually smaller, and in an alloy it also counts how the atoms share the space.", "Our own script averages the atoms' charges, and gives any maximum of the density on a bond between two like atoms of a non-metal or metalloid to those atoms.", "The remaining notes are on the crystal's structure and ground state.", "The gap in r²SCAN is typically 20 to 30% too narrow, by our tests."], "values": {"mean_charges_e": {"Ca": 1.71, "Zn": 1.52, "S": 4.1, "O": -1.43}, "mean_basin_volumes_Å3": {"Ca": 12.4, "Zn": 8.7, "S": 3.4, "O": 14.6}}, "structure": {"cell": {"a": 4.957, "c": 6.814}, "sites": [["Ca", "1a", 0, 0, 0], ["Zn", "1b", 0, 0, 0.5], ["S", "2d", "1/3", "2/3", 0.2319], ["O", "2d", "1/3", "2/3", 0.0161], ["O", "6g", 0.1015, 0.3505, 0.3002]], "relaxed_in": "r²SCAN", "starting_structure": "a calculated one from the Alexandria database"}, "ground_state": {"method": "r²SCAN", "program": "our DFT code", "energy_above_hull_meV_per_atom": 55, "magnetic_order": "none"}, "run_times": {"this_property": ["Our DFT code, r²SCAN single point with Bader charges (12 atoms, 288 k-points): 18 s on 4 vCPUs (AMD EPYC)."]}}